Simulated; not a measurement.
{"formula": "K4NpTa3O12", "space_group": "Im-3m", "property": "relaxed structure and formation energy", "method": {"name": "r²SCAN", "program": "dft", "known_error": "On compounds of Pa to Cm in our tests, with or without rVV10, it missed over 50 measured formation enthalpies by 0.07 to 0.08 eV per atom and 147 volumes by 2.2% on average."}, "notes": ["A learned potential took the relaxation's first steps, and DFT finished it. No distortion of lower symmetry was looked for, except any that an order of spins or orbitals brings, so the crystal may be unstable against one.", "The values with spin–orbit coupling rest on a further run, with no atom moved and the spins started along c. All the others leave it out. With Pa to Cm we haven't tested the coupling's effect on the formation energy against measurement, and it can differ much between functionals and between programs.", "The hull is built from a list of measured and predicted phases of these elements, in the same method. Most of those were relaxed by a learned potential and then loosely by DFT, which in a few left the potential's cell as it was.", "In our tests the cohesive energies of 22 transition metals missed by 0.4 eV per atom on average, and a compound carries its elements' errors in proportion.", "In our tests the cohesive energies of Th to Cm missed by up to 1 eV per atom.", "A label such as O1 counts that element's sites, in the structure's order.", "The formation energy is relative to bcc K, α-Np, bcc Ta and O₂ molecules.", "Our list of phases has no other structure of this formula, so none was compared.", "A partly filled 5f shell has several states in r²SCAN, and a calculation can end in one that is up to 0.1 eV per atom above the lowest, with another gap and another ranking of the magnetic orders.", "The moments on neptunium are the spins alone, without the orbital moment, which opposes the spin and is usually as large or larger. The real moments on neptunium, and their order, may be quite different, or they may vanish.", "Neptunium has no stable isotope, so this crystal is radioactive.", "With spin–orbit coupling a gap in r²SCAN is usually too narrow, so it needn't be nearer the real one than the gap without.", "r²SCAN can choose the wrong magnetic order, or give one to a crystal that really has none."], "caution": "Some of these results are doubtful; see the notes after them.", "values": {"formation_energy_eV_per_atom": -2.913, "energy_above_hull_meV_per_atom": 36, "cohesive_energy_eV_per_atom": 6.2, "band_gap_eV": 1.01, "density_g_per_cm3": 6.98, "volume_Å3_per_atom": 13.43, "magnetic_order": "ferromagnetic", "kind_of_order_is_decided_in_this_method": false, "net_moment_μB_per_formula_unit": 2.0, "formation_energy_with_spin_orbit_eV_per_atom": -2.92, "band_gap_with_spin_orbit_eV": 0.72, "dimensions_of_bonding": 3, "is_polar": false, "nearest_neighbours_Å": {"Ta–O": 1.95, "Np–O": 2.11, "K–O": 2.87}, "neighbours": {"K": "12 O at 2.87 Å [KO₁₂ cuboctahedron]", "Np": "6 O at 2.11 Å [NpO₆ octahedron]", "Ta": "6 O (2 at 1.95 and 4 at 2.03 Å) [TaO₆ octahedron]", "O1": "2 Ta at 2.03 Å (180° apart) and 4 K at 2.87 Å", "O2": "1 Ta at 1.95 Å, 1 Np at 2.11 Å and 4 K at 2.87 Å"}, "shortest_distances_of_other_pairs_Å": {"K–Np": 3.52, "K–Ta": 3.52}, "lowest_mixture_of_other_formulas": [{"formula": "KTaO3", "space_group": "Pm-3m", "share_of_atoms": 0.75, "formation_energy_eV_per_atom": -2.928, "structure_is_from": "the Materials Project"}, {"formula": "K2NpO4", "space_group": "I4/mmm", "share_of_atoms": 0.175, "formation_energy_eV_per_atom": -2.722, "structure_is_from": "the Materials Project"}, {"formula": "NpO2", "space_group": "Fm-3m", "share_of_atoms": 0.075, "formation_energy_eV_per_atom": -3.689, "structure_is_from": "the Materials Project"}], "energy_above_that_mixture_meV_per_atom": 36}, "structure": {"cell": {"a": 8.129}, "sites": [["K", "8c", 0.25, 0.25, 0.25], ["Np", "2a", 0, 0, 0], ["Ta", "6b", 0, 0.5, 0.5], ["O", "12d", 0.25, 0, 0.5], ["O", "12e", 0.2596, 0, 0]], "relaxed_in": "r²SCAN", "before_relaxation": {"source": "a calculated one from the Alexandria database", "space_group": "Im-3m", "cell": {"a": 8.2}, "sites": [["K", "8c", 0.25, 0.25, 0.25], ["Np", "2a", 0, 0, 0], ["Ta", "6b", 0, 0.5, 0.5], ["O", "12d", 0.25, 0, 0.5], ["O", "12e", 0.2587, 0, 0]]}}, "notes_on_the_results": {"notes": ["Another state ties with parallel spins, which are shown by convention.", "Through its 6 O, Np shares corners with 6 Ta. Through its 6 O, Ta shares corners with 2 Np and 4 Ta (Ta–O–Ta 180°). That count leaves out K.", "The magnetic order is undecided, since the runs disagree on how the lowest states rank. The spins lie 7.0 Å or more apart and hardly couple, so they would be paramagnetic at all but the lowest temperatures.", "A distortion to a lower symmetry strains the crystal by up to 0.3% and shifts atoms by up to 0.01 Å, which is averaged out in the structure that is given.", "Whether the band gap is direct is left open, since the calculated cell is nearly 4 copies of a smaller one, whose bands it folds together. r²SCAN puts the filled 5f levels of neptunium too high and the empty ones too low, so the real gap may be much wider than r²SCAN's, as it was by 1.5 to 2 eV in our tests of three dioxides."]}, "run_times": {"relaxation_and_ground_state": ["The learned potential PET-OMat, first guess at the structure, which DFT may not use (20 atoms): 8 s on 4 vCPUs (Intel Xeon).", "r²SCAN single point, 17 runs: from 10 s (20 atoms, 4×4×4 k-mesh, light settings) to 44 s (20 atoms, 4×4×4 k-mesh, spin-polarised, light settings) on 4 vCPUs (Intel Xeon), summing to 9.3 min.", "r²SCAN single point, 35 runs (spin-polarised): from 6 s (20 atoms, 4×4×4 k-mesh, light settings) to 99 s (40 atoms, 90 k-points) on 16 vCPUs, summing to 18 min.", "r²SCAN relaxation, 5 runs (spin-polarised): from 24 s (20 atoms, 4×4×4 k-mesh, 2 steps) to 2.4 min (40 atoms, 32 k-points, 6 steps) on 16 vCPUs (Intel Xeon), summing to 5.8 min.", "r²SCAN single point with band energies, 3 runs (20 atoms, 175 k-points, spin-polarised): from 21 s (bands at 26 k-points) to 34 s (bands at 31 k-points) on 16 vCPUs, summing to 85 s.", "r²SCAN single point with band energies (20 atoms, 3×3×3 k-mesh, bands at 13 k-points, spin-polarised): 38 s on 4 vCPUs (Intel Xeon).", "r²SCAN+SOC single point with band energies, 2 runs (20 atoms, 3×3×3 k-mesh): 2.6 min (bands at 13 k-points) and 10 min (with a search for the band edges over many further k-points) on 16 vCPUs (Intel Xeon).", "Together these used 11 vCPU-hours."]}}